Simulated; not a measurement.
{"subject": "A step of wet etching: the B–O bond of [B(OH)₃–OSiH₃]⁻, attacked in water by F⁻, with 3 further water molecules", "context": "The cluster is a free molecule that stands for one site of borosilicate glass, with no lattice to hold it. The etchant is met in ammonium fluoride and buffered HF. Clusters and etchants are crossed systematically, so this needn't be a workable etch, and one step's rate isn't a film's etch rate.", "cluster_smiles": "O[B-:1](O)(O)[O:2][SiH3]", "etchant_smiles": "[F-:3]", "numbered_atoms": "1 is the centre, 2 leaves it, and 3 or an atom like it attacks. Protons on N, O, S and halogens are free to move, so the names are of the starting forms.", "total_charge": -2, "method": {"search": "A learned potential (OrbMol-v2), with a correction for the solvent that we fitted to DFT, searched at random for the complexes, intermediates and saddles, with protons passing directly or by way of the other molecules. It kept only paths on which the named etchant breaks the named bond, though a water may bind the centre too, and which leave the cluster's other bonds whole. So an attack by another of the molecules, on another bond or on a capping group may be faster. Most of that search ran on a quicker network that we taught to copy the potential, which then refined the lowest. All structures are closed shells, so no path by way of radicals, or of the solid's own electrons and holes, was searched.", "structures_and_vibrations": "B3LYP-D4 in PySCF, in a C-PCM continuum of water with SMD's radii (but at least 2 Å for metals), then converged the lowest candidates, followed each saddle downhill to both its ends by relaxations in short steps, and gave the vibrations, by differences of its forces. Its basis is def2-SVP on H to F, and def2-TZVP on heavier atoms without the main groups' f functions, with diffuse functions on N, chalcogens and halogens. Every structure, vibration and energy here is from DFT or beyond. ", "energies": "Final energies are single points by PySCF, in the def2-TZVPD basis with density fitting, in SMD's continuum of water at 25 °C, with SMD18's radii for Br and I and at least 2 Å for each metal. Elements past Kr have def2's scalar-relativistic core potentials, and there is no other relativity, no spin–orbit coupling and no counterpoise correction. The second continuum is C-PCM, with 1.2 times the van der Waals radii (1.32 Å for H, and at least 2.4 Å for metals) and no surface tensions. The values in a vacuum are on the same structures. There most ions with two or more negative charges don't bind their last electrons, which only the basis holds in. CCSD(T) is a composite estimate of its basis limit in a vacuum, with ωB97M-V's solvation energy added: Hartree–Fock in quadruple zeta, MP2's correlation extrapolated from triple and quadruple zeta (both by PySCF), and Psi4's DLPNO-CCSD(T) less its local MP2 in triple zeta, with its normal cut-offs, but for a tight one on pairs and looser ones on triples. The bases are jun-cc-pV(n+d)Z for H, B to F and Al to Cl, cc-pwCVnZ for the d block, and aug-cc-pwCVnZ less its highest diffuse shell for the heavier p block, with core potentials from Cu on. The d block's outer cores and the heavier p block's d shells are correlated, and other cores are frozen. On 14 small reactions of ours, the local approximation was 0.014 eV (0.6% of their mean size) from canonical CCSD(T) on average, and at most 0.04 eV (3%), and bound every complex a little too weakly.", "charges_and_bond_orders": "Charges, Wiberg's bond orders (both in intrinsic atomic orbitals) and frontier levels are ωB97M-V's in SMD. Atoms are numbered by their lines in that point's own structure, and angles are in degrees.", "free_energies": "A free energy adds to each method's energy the zero-point and thermal terms of a rigid rotor and harmonic oscillator, with Grimme's free-rotor entropy for soft modes, at 1 mol/L. Each state is the lowest arrangement that was found for it, with no symmetry number or entropy of conformers, so values are for one bond. Changes of conformer and of hydrogen bonds, the moves of protons away from an intermediate's centre or within the reactants' and products' complexes, and a metal's uptake of water are all taken to be fast.", "barriers_and_rates": "The barrier is the largest rise in free energy along the path, from the separate reactants, their complex, or any intermediate that is reached before that rise's top. B3LYP-D4, with estimated thermal terms, judges which minima off the path are so reached. But where such a minimum seemed deep enough to raise the barrier, and its way in lay within about 30 kJ/mol of that top, ωB97M-V at 25 °C settles it for all methods. Every method's barrier is along the path that is lowest by ωB97M-V, which needn't be its own lowest. Rates are Eyring's, with no tunnelling or recrossing. The continuum is that of pure water at 25 °C at every temperature, which is a rough stand-in for a hot or concentrated bath, and its own entropy is counted in the energy. Bringing molecules together costs a gas's entropy here, so a barrier from the separate reactants probably grows too fast with temperature, by roughly 15 kJ/mol in 100 K, and these rates give no reliable activation energy."}, "known_errors": "These calculations missed their check against measurements, in every method. On 31 measured rates of molecules in water, ωB97M-V's barriers are 13 kJ/mol (17%) off on average, which is over a hundredfold in rate. It orders 49 of 53 clearly different pairs of molecules' rates rightly, but its differences are about as far off as the measured ones are large. Against 19 etch rates of Si, Ge and their compounds, each taken as one site's barrier, it's 27 kJ/mol (30%) off, and orders only 16 of 21 clear pairs rightly, so it doesn't predict selectivities. Its 22 activation energies are 30 kJ/mol (51%) too low on average. No molecule tested an oxidation, fluoride's attack on Si, or any bond of Si or Ge but Si–O, and nothing tested HfO₂, ZrO₂, a low-k film or any III–V compound but AlN. For four reactions of fluoroborates, ωB97M-V's barriers are 16 kJ/mol (17%) off on average. In our own tests, three new searches in place of the one, with an earlier and less thorough way of following them up, moved 102 barriers by 4 kJ/mol (6%) on average, 13 of them by over 10, and by at most 26. Converging and vibrating the structures again in a triple-zeta basis on every atom moved 21 smaller cases' barriers by 1.2 kJ/mol (1.4%) on average, and by at most 4. The forces leave out the grid's response. Adding it, on a finer grid, moved 34 structures' free energies by 0.3 kJ/mol on average (0.4% of a typical barrier), and by at most 3.", "separate_reactants": {"about": "The zero of every level is the cluster alone at 1 mol/L, and the etchant together with its waters at 1 mol/L, each in the continuum.", "cluster": {"centre": "B2", "centre's_charge": 0.88, "centre's_neighbours": [{"atoms": "B2–O5", "group": "O(Si), which leaves", "length_ang": 1.493, "bond_order": 0.72, "charge": -0.94, "hydrogen_bonds_accepted": 0}, {"atoms": "B2–O1", "group": "OH", "length_ang": 1.477, "bond_order": 0.78, "charge": -0.85, "hydrogen_bonds_accepted": 0, "angle_from_the_leaving_atom": 109}, {"atoms": "B2–O3", "group": "OH", "length_ang": 1.475, "bond_order": 0.77, "charge": -0.84, "hydrogen_bonds_accepted": 0, "angle_from_the_leaving_atom": 107}, {"atoms": "B2–O4", "group": "OH", "length_ang": 1.473, "bond_order": 0.78, "charge": -0.85, "hydrogen_bonds_accepted": 0, "angle_from_the_leaving_atom": 112}], "highest_filled_eV": -9.996, "lowest_empty_eV": 0.833}, "etchant_with_its_waters": {"molecules": "F⁻ + 3 H₂O", "highest_filled_eV": -11.043, "imaginary_modes_counted_as_real_per_cm": ["44i"]}}, "mechanism": "dissociative: the bond breaks before the new group binds", "lowest_path_found": [{"point": "the reactants' complex", "molecules": "BSiH₆O₄⁻ + F⁻ + 3 H₂O", "free_energy_at_25_C_kJ_per_mol": {"ωB97M-V": 30.6, "PBE0-D3(BJ)": 29.5, "r²SCAN-D4": 24.0, "LC-ωPBE-D3(BJ)": 35.6, "CCSD(T)": 33.7, "ωB97M-V in C-PCM": 23.0}, "energy_without_thermal_terms_by_ωB97M-V_kJ_per_mol": -43.4, "centre": "B2", "centre's_charge": 0.87, "centre's_neighbours": [{"atoms": "B2–O5", "group": "O(Si), which leaves", "length_ang": 1.495, "bond_order": 0.72, "charge": -0.91, "hydrogen_bonds_accepted": 1}, {"atoms": "B2–O1", "group": "OH", "length_ang": 1.476, "bond_order": 0.79, "charge": -0.82, "hydrogen_bonds_accepted": 0, "angle_from_the_leaving_atom": 110}, {"atoms": "B2–O3", "group": "OH", "length_ang": 1.467, "bond_order": 0.78, "charge": -0.78, "hydrogen_bonds_accepted": 1, "angle_from_the_leaving_atom": 108}, {"atoms": "B2–O4", "group": "OH", "length_ang": 1.477, "bond_order": 0.77, "charge": -0.79, "hydrogen_bonds_accepted": 1, "angle_from_the_leaving_atom": 109}]}, {"point": "saddle 1", "what": "Between the two ends of its descents, B2–O5 breaks.", "unstable_mode_per_cm": "240i", "that_mode_mostly_changes": ["B2–O5"], "free_energy_at_25_C_kJ_per_mol": {"ωB97M-V": 60.7, "PBE0-D3(BJ)": 58.0, "r²SCAN-D4": 47.3, "LC-ωPBE-D3(BJ)": 69.5, "CCSD(T)": 67.7, "ωB97M-V in C-PCM": 54.3}, "energy_without_thermal_terms_by_ωB97M-V_kJ_per_mol": -7.8, "centre": "B2", "centre's_charge": 0.89, "centre's_neighbours": [{"atoms": "B2–O5", "group": "O(Si), which leaves", "length_ang": 2.08, "bond_order": 0.25, "charge": -1.0, "hydrogen_bonds_accepted": 2}, {"atoms": "B2–O1", "group": "OH", "length_ang": 1.409, "bond_order": 0.91, "charge": -0.78, "hydrogen_bonds_accepted": 0, "angle_from_the_leaving_atom": 100}, {"atoms": "B2–O3", "group": "OH", "length_ang": 1.392, "bond_order": 0.95, "charge": -0.8, "hydrogen_bonds_accepted": 0, "angle_from_the_leaving_atom": 99}, {"atoms": "B2–O4", "group": "OH", "length_ang": 1.4, "bond_order": 0.93, "charge": -0.8, "hydrogen_bonds_accepted": 0, "angle_from_the_leaving_atom": 99}]}, {"point": "intermediate 1", "what": "an intermediate with the bond broken and nothing in its place", "molecules": "BH₃O₃ + SiH₃O⁻ + F⁻ + 3 H₂O", "free_energy_at_25_C_kJ_per_mol": {"ωB97M-V": 33.0, "PBE0-D3(BJ)": 20.4, "r²SCAN-D4": 13.5, "LC-ωPBE-D3(BJ)": 39.3, "CCSD(T)": 35.1, "ωB97M-V in C-PCM": 18.9}, "energy_without_thermal_terms_by_ωB97M-V_kJ_per_mol": -39.0, "centre": "B2", "centre's_charge": 0.95, "centre's_neighbours": [{"atoms": "B2–O5", "group": "O(Si), which leaves", "length_ang": 3.471, "bond_order": 0, "charge": -1.04, "hydrogen_bonds_accepted": 3}, {"atoms": "B2–O1", "group": "OH", "length_ang": 1.387, "bond_order": 0.96, "charge": -0.77, "hydrogen_bonds_accepted": 0, "angle_from_the_leaving_atom": 158}, {"atoms": "B2–O3", "group": "OH", "length_ang": 1.373, "bond_order": 0.99, "charge": -0.77, "hydrogen_bonds_accepted": 1, "angle_from_the_leaving_atom": 87}, {"atoms": "B2–O4", "group": "OH", "length_ang": 1.36, "bond_order": 1.05, "charge": -0.8, "hydrogen_bonds_accepted": 0, "angle_from_the_leaving_atom": 39}], "imaginary_modes_counted_as_real_per_cm": ["16i"]}, {"point": "saddle 2", "what": "Between the two ends of its descents, B2–F7 forms.", "unstable_mode_per_cm": "250i", "that_mode_mostly_changes": ["B2–F7"], "free_energy_at_25_C_kJ_per_mol": {"ωB97M-V": 60.9, "PBE0-D3(BJ)": 57.9, "r²SCAN-D4": 45.2, "LC-ωPBE-D3(BJ)": 72.8, "CCSD(T)": 66.9, "ωB97M-V in C-PCM": 54.6}, "energy_without_thermal_terms_by_ωB97M-V_kJ_per_mol": -12.1, "centre": "B2", "centre's_charge": 0.92, "centre's_neighbours": [{"atoms": "B2–O5", "group": "O(Si), which leaves", "length_ang": 3.525, "bond_order": 0, "charge": -1.05, "hydrogen_bonds_accepted": 3}, {"atoms": "B2–O1", "group": "OH", "length_ang": 1.394, "bond_order": 0.94, "charge": -0.82, "hydrogen_bonds_accepted": 0, "angle_from_the_leaving_atom": 42}, {"atoms": "B2–O3", "group": "OH", "length_ang": 1.409, "bond_order": 0.9, "charge": -0.79, "hydrogen_bonds_accepted": 0, "angle_from_the_leaving_atom": 158}, {"atoms": "B2–O4", "group": "OH", "length_ang": 1.4, "bond_order": 0.92, "charge": -0.81, "hydrogen_bonds_accepted": 0, "angle_from_the_leaving_atom": 89}, {"atoms": "B2–F7", "group": "F", "length_ang": 1.969, "bond_order": 0.27, "charge": -0.65, "hydrogen_bonds_accepted": 2, "angle_from_the_leaving_atom": 81}]}, {"point": "the products' complex", "molecules": "BH₃O₃F⁻ + SiH₃O⁻ + 3 H₂O", "free_energy_at_25_C_kJ_per_mol": {"ωB97M-V": 36.5, "PBE0-D3(BJ)": 32.0, "r²SCAN-D4": 24.8, "LC-ωPBE-D3(BJ)": 43.6, "CCSD(T)": 37.3, "ωB97M-V in C-PCM": 29.2}, "energy_without_thermal_terms_by_ωB97M-V_kJ_per_mol": -31.1, "centre": "B2", "centre's_charge": 0.94, "centre's_neighbours": [{"atoms": "B2–O5", "group": "O(Si), which leaves", "length_ang": 3.546, "bond_order": 0, "charge": -1.06, "hydrogen_bonds_accepted": 3}, {"atoms": "B2–O1", "group": "OH", "length_ang": 1.458, "bond_order": 0.81, "charge": -0.83, "hydrogen_bonds_accepted": 0}, {"atoms": "B2–O3", "group": "OH", "length_ang": 1.461, "bond_order": 0.79, "charge": -0.82, "hydrogen_bonds_accepted": 1}, {"atoms": "B2–O4", "group": "OH", "length_ang": 1.474, "bond_order": 0.76, "charge": -0.8, "hydrogen_bonds_accepted": 1}, {"atoms": "B2–F7", "group": "F", "length_ang": 1.465, "bond_order": 0.66, "charge": -0.56, "hydrogen_bonds_accepted": 0}], "imaginary_modes_counted_as_real_per_cm": ["9i"]}], "barrier": {"at_25_C_kJ_per_mol": {"ωB97M-V": 60.9, "PBE0-D3(BJ)": 58.0, "r²SCAN-D4": 47.3, "LC-ωPBE-D3(BJ)": 72.8, "CCSD(T)": 67.7, "ωB97M-V in C-PCM": 54.6}, "range_over_the_methods_kJ_per_mol": 25.5, "that_range_as_percent_of_ωB97M-V's_barrier": 42, "by_ωB97M-V_it_runs": "from the separate reactants to saddle 2", "its_parts_by_ωB97M-V_kJ_per_mol": {"energy_in_a_vacuum": 206.8, "the_continuum": -218.9, "zero_point_energy": 13.5, "thermal_enthalpy": -5.3, "minus_T_times_entropy": 64.8}, "the_same_rise_by_the_structures'_B3LYP-D4_kJ_per_mol": 57.8}, "rates": [{"celsius": 25, "barrier_by_ωB97M-V_kJ_per_mol": 60.9, "log10_of_the_rate_per_second_with_1_mol_per_L_of_etchant": {"ωB97M-V": 2.1, "PBE0-D3(BJ)": 2.6, "r²SCAN-D4": 4.5, "LC-ωPBE-D3(BJ)": 0.0, "CCSD(T)": 0.9, "ωB97M-V in C-PCM": 3.2}, "log10_of_the_dilute_rate_constant_from_the_separate_reactants_by_ωB97M-V_L_per_mol_s": 2.1}, {"celsius": 80, "barrier_by_ωB97M-V_kJ_per_mol": 72.7, "log10_of_the_rate_per_second_with_1_mol_per_L_of_etchant": {"ωB97M-V": 2.1, "PBE0-D3(BJ)": 2.6, "r²SCAN-D4": 4.2, "LC-ωPBE-D3(BJ)": 0.4, "CCSD(T)": 1.2, "ωB97M-V in C-PCM": 3.0}}], "net_reaction": {"about": "That bond's reaction with the neutral reagent, between separate molecules in the continuum with no explicit water, each at 1 mol/L but for water, which is pure. Against eight measured equilibria, ωB97M-V's net reactions are 28 kJ/mol (109%) too favourable for the four in which HF replaces a borate's OH, and 6 (47%) off on average for the rest. Against the NBS tables (Wagman et al., J. Phys. Chem. Ref. Data 11, Suppl. 2, 1982), ωB97M-V in SMD hydrates a lone HF 14 kJ/mol (43%) too weakly, and a water 4 kJ/mol (16%) too strongly, which by itself makes the side with HF too high.", "smiles": "F + O[B-](O)(O)O[SiH3] >> O[B-](O)(O)F + O[SiH3]", "free_energy_at_25_C_kJ_per_mol": {"ωB97M-V": -49.6, "PBE0-D3(BJ)": -49.7, "r²SCAN-D4": -50.4, "LC-ωPBE-D3(BJ)": -50.3, "CCSD(T)": -47.5, "ωB97M-V in C-PCM": -48.6}, "energy_without_thermal_terms_by_ωB97M-V_kJ_per_mol": -43.1}, "starts_in_the_search": 9479, "doubts": ["With a charge of -2, the continuum's errors are likely to be much larger than usual."], "series": ["B⁻–OSiH₃, with OH or F on the centre, in which what changes is the number of F groups on the centre", "[B(OH)₃–OSiH₃]⁻ with each etchant"], "structures_ang": {"the separate cluster": ["O 1.866 -0.916 0.755", "B 0.520 -0.709 0.184", "O 0.493 -0.813 -1.287", "O -0.373 -1.738 0.744", "O 0.063 0.669 0.531", "Si -1.081 1.557 -0.217", "H 2.458 -0.204 0.475", "H 0.748 -1.704 -1.563", "H -0.319 -1.740 1.709", "H -2.317 0.776 -0.502", "H -0.611 2.137 -1.506", "H -1.446 2.687 0.677"], "the reactants' complex": ["O 2.318 -1.257 0.981", "B 1.266 -0.432 0.355", "O 1.208 -0.753 -1.075", "O 1.520 1.015 0.512", "O -0.069 -0.756 0.945", "Si -0.537 -2.236 1.467", "F -1.989 2.030 -1.631", "O -1.149 -0.322 -2.464", "O -2.049 1.206 0.862", "O 0.485 2.855 -1.281", "H 2.459 -1.001 1.903", "H 2.017 -0.476 -1.528", "H 1.463 1.287 1.438", "H -0.229 -3.308 0.483", "H -2.008 -2.190 1.671", "H 0.094 -2.607 2.762", "H -1.484 0.565 -2.169", "H -0.309 -0.450 -1.967", "H -1.336 0.531 0.884", "H 0.839 2.197 -0.638", "H -0.455 2.573 -1.430", "H -2.054 1.529 -0.078"], "saddle 1": ["O 2.459 -0.191 0.884", "B 1.439 0.412 0.121", "O 0.972 1.601 0.674", "O 1.493 0.184 -1.259", "O -0.167 -0.823 0.594", "Si -0.309 -2.171 -0.280", "F -0.985 2.819 -0.585", "O -0.545 1.419 -2.667", "O -0.018 -0.922 3.219", "O -2.329 0.798 0.522", "H 2.838 -0.954 0.428", "H 0.258 2.057 0.159", "H 0.764 0.611 -1.765", "H -1.233 -3.156 0.367", "H -0.862 -1.936 -1.650", "H 0.988 -2.892 -0.470", "H -1.279 0.792 -2.741", "H -0.780 2.006 -1.884", "H 0.843 -0.533 3.431", "H -0.064 -0.896 2.214", "H -1.558 0.170 0.569", "H -1.926 1.605 0.121"], "intermediate 1": ["O -2.046 1.116 2.878", "B -1.165 0.543 1.972", "O -1.562 -0.675 1.479", "O -0.021 1.205 1.650", "O 1.588 0.282 -0.125", "Si 3.191 0.280 0.015", "F -1.372 -1.161 -2.442", "O 0.021 -1.837 -0.319", "O 0.254 0.941 -2.399", "O -3.293 -0.326 -0.885", "H -1.736 1.979 3.190", "H -0.935 -1.115 0.835", "H 0.603 0.793 0.957", "H 3.755 -1.089 0.240", "H 3.674 1.117 1.159", "H 3.879 0.810 -1.205", "H -0.497 -1.649 -1.149", "H 0.700 -1.103 -0.284", "H 0.783 0.741 -1.584", "H -0.371 0.176 -2.465", "H -2.871 -0.390 -0.009", "H -2.580 -0.639 -1.509"], "saddle 2": ["O 1.288 1.315 -0.030", "B 1.648 0.681 -1.218", "O 2.419 1.437 -2.124", "O 1.927 -0.689 -1.286", "O -0.424 0.034 1.558", "Si -0.422 0.212 3.155", "F -0.098 0.699 -2.129", "O 0.100 -2.172 0.227", "O -1.994 1.192 -0.296", "O -1.180 -1.655 -2.229", "H 0.687 0.792 0.572", "H 2.306 2.385 -1.973", "H -0.136 -1.369 0.784", "H -1.708 0.771 3.684", "H -0.207 -1.077 3.887", "H 0.652 1.139 3.640", "H 1.366 -1.228 -0.686", "H -0.472 -2.099 -0.568", "H -1.507 0.786 0.470", "H -1.340 1.086 -1.027", "H -0.771 -0.741 -2.229", "H -2.135 -1.500 -2.179"], "the products' complex": ["O 0.158 1.940 1.796", "B -0.072 2.041 0.359", "O 0.655 1.043 -0.420", "O -1.536 1.985 0.186", "O 0.315 -1.482 0.470", "Si 1.272 -1.941 1.674", "F 0.400 3.334 -0.144", "O -2.204 -0.662 0.806", "O 0.343 -2.130 -2.112", "O -0.183 0.592 -2.915", "H 1.092 1.767 1.973", "H 0.529 0.127 -0.054", "H -1.763 2.080 -0.749", "H 0.529 -2.195 2.951", "H 2.022 -3.206 1.383", "H 2.318 -0.921 2.013", "H -2.072 0.292 0.606", "H -1.280 -1.030 0.716", "H 0.363 -1.938 -1.130", "H 0.144 -1.256 -2.507", "H 0.109 0.828 -1.987", "H -1.142 0.732 -2.915"]}, "run_times": ["search by a learned potential (OrbMol-v2) plus a model of solvation, 3 runs (10 to 22 atoms): 84 to 883 s each on 16 vCPUs (AMD EPYC, Intel Xeon).", "convergence of saddles, with the descents to their ends, by B3LYP-D4 in C-PCM water, in PySCF, 2 runs (22 atoms): 323 to 481 s each on 8 vCPUs (AMD EPYC, Intel Xeon).", "relaxation of the lowest candidates by B3LYP-D4 in C-PCM water, in PySCF, 3 runs (22 atoms): 238 to 377 s each on 8 vCPUs (AMD EPYC, Intel Xeon).", "vibrations by B3LYP-D4 in C-PCM water, in PySCF, 5 runs (22 atoms): 359 to 1,021 s each on 16 vCPUs (AMD EPYC, Intel Xeon).", "relaxation of the lowest candidates by B3LYP-D4 in C-PCM water, in PySCF, 5 runs (2 to 12 atoms): 12 to 149 s each on 4 vCPUs (AMD EPYC, Intel Xeon).", "vibrations by B3LYP-D4 in C-PCM water, in PySCF, 5 runs (2 to 12 atoms): 7 to 203 s each on 4 vCPUs (AMD EPYC, Intel Xeon).", "search by a learned potential (OrbMol-v2) plus a model of solvation, 3 runs (2 to 8 atoms): 11 to 34 s each on 4 vCPUs (AMD EPYC).", "def2-TZVPD single points in PySCF, in four functionals in SMD water, and in ωB97M-V also in C-PCM and a vacuum, 10 runs (2 to 22 atoms): 11 to 601 s each on 4 vCPUs (AMD EPYC, Intel Xeon)."]}